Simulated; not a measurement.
{"formula": "Cu3FeS4", "space_group": "P-43m", "property": "phonon spectrum", "method": {"name": "harmonic phonons by finite displacements in r²SCAN", "program": "The DFT code for the forces and phonopy 4.13 for the interpolation, with our own scripts for the force constants and sums", "known_error": "In our tests on crystals that r²SCAN makes magnetic metals, the highest optical frequency at Γ, without any longitudinal shift, was typically 4% from the measured one and at worst 19% (12 crystals), but it gave a stable ferromagnet (hcp Co) a large imaginary mode in two programs."}, "notes": ["The force constants are from frozen waves at 4 distinct wavevectors, on a superlattice that is at least 10 Å across.", "The electrons are smeared by 0.15 eV, which weakens any anomaly that comes from the Fermi surface.", "The sums over the modes are given whether or not the crystal survives to each temperature, and leave out anharmonicity, thermal expansion, the electrons' part and the spins' part.", "The k-points can move a metal's low modes far: in our tests a denser mesh raised one by half in one metal, and made a large imaginary one real in another.", "An instability that the Fermi surface causes between the calculated wavevectors could be missed, as could a weak one to a uniform strain.", "The Debye temperature is that of a Debye spectrum with the same mean frequency, and can lie far from the usual one, which rests on the sound waves.", "The dispersion's lines are in the reciprocal axes of the conventional cell, and run from Γ up to the wave that doubles the primitive cell. A point with * is interpolated, which is least sure for the lowest branches, and can make a real mode imaginary.", "The remaining notes are on the crystal's structure and ground state.", "Without a U, r²SCAN can turn an insulating sulfide or selenide with moments into a metal, as r²SCAN did GaV₄S₈ in our tests, though most such metals had no gap in HSE06 either.", "r²SCAN can give a metal moments that are too large, or that the real one lacks, and can choose the wrong order."], "caution": "The crystal's structure or ground state is in some doubt; see the notes after the results.", "structure": {"cell": {"a": 5.327}, "sites": [["Cu", "3c", 0, 0.5, 0.5], ["Fe", "1b", 0.5, 0.5, 0.5], ["S", "4e", 0.2588, 0.2588, 0.2588]], "relaxed_in": "r²SCAN", "starting_structure": "a calculated one from the Alexandria database"}, "values": {"has_imaginary_modes": false, "highest_frequency_cm-1": 364, "optical_frequencies_at_gamma_cm-1": [84, 84, 84, 154, 154, 154, 172, 172, 172, 270, 270, 270, 275, 275, 275, 293, 293, 322, 354, 354, 354], "frequencies_at_zone_boundary_cm-1": {"M": [46, 78, 82, 82, 101, 101, 131, 156, 165, 165, 174, 176, 259, 269, 269, 274, 276, 279, 280, 289, 289, 359, 359, 361], "X": [47, 47, 81, 81, 90, 97, 152, 152, 156, 165, 169, 169, 262, 262, 279, 279, 280, 280, 281, 288, 296, 353, 353, 362], "R": [54, 54, 54, 108, 108, 108, 129, 129, 172, 172, 172, 190, 269, 269, 269, 276, 276, 286, 299, 299, 299, 364, 364, 364]}, "dispersion_cm-1": {"(ζ, 0, 0)": {"ζ = 0": [0, 0, 0, 84, 84, 84, 154, 154, 154, 172, 172, 172, 270, 270, 270, 275, 275, 275, 293, 293, 322, 354, 354, 354], "ζ = 1/8*": [16, 16, 34, 84, 84, 85, 154, 154, 155, 171, 171, 171, 268, 268, 271, 275, 276, 276, 292, 292, 318, 354, 354, 356], "ζ = 1/4*": [31, 31, 65, 84, 84, 87, 153, 153, 156, 169, 170, 170, 265, 265, 273, 277, 278, 278, 288, 291, 308, 353, 353, 359], "ζ = 3/8*": [43, 43, 82, 82, 88, 90, 152, 152, 156, 166, 170, 170, 263, 263, 276, 278, 279, 279, 284, 289, 300, 353, 353, 361], "ζ = 1/2": [47, 47, 81, 81, 90, 97, 152, 152, 156, 165, 169, 169, 262, 262, 279, 279, 280, 280, 281, 288, 296, 353, 353, 362]}, "(ζ, ζ, 0)": {"ζ = 0": [0, 0, 0, 84, 84, 84, 154, 154, 154, 172, 172, 172, 270, 270, 270, 275, 275, 275, 293, 293, 322, 354, 354, 354], "ζ = 1/8*": [23, 30, 43, 83, 84, 86, 154, 154, 155, 169, 171, 172, 267, 267, 272, 274, 277, 278, 291, 291, 314, 354, 355, 357], "ζ = 1/4*": [46, 54, 76, 79, 86, 91, 149, 154, 158, 164, 171, 173, 263, 266, 273, 275, 279, 282, 287, 289, 296, 354, 356, 360], "ζ = 3/8*": [53, 65, 81, 86, 93, 98, 138, 155, 162, 164, 173, 174, 260, 267, 270, 278, 280, 280, 281, 287, 289, 357, 358, 361], "ζ = 1/2": [46, 78, 82, 82, 101, 101, 131, 156, 165, 165, 174, 176, 259, 269, 269, 274, 276, 279, 280, 289, 289, 359, 359, 361]}, "(ζ, ζ, ζ)": {"ζ = 0": [0, 0, 0, 84, 84, 84, 154, 154, 154, 172, 172, 172, 270, 270, 270, 275, 275, 275, 293, 293, 322, 354, 354, 354], "ζ = 1/8*": [33, 33, 51, 82, 86, 86, 153, 153, 156, 169, 169, 174, 266, 266, 273, 273, 279, 279, 291, 291, 310, 354, 354, 357], "ζ = 1/4*": [56, 56, 73, 90, 90, 90, 149, 149, 162, 165, 165, 180, 264, 264, 270, 279, 279, 280, 289, 291, 291, 357, 357, 361], "ζ = 3/8*": [59, 59, 61, 99, 99, 106, 137, 137, 169, 169, 170, 187, 266, 266, 269, 277, 277, 282, 293, 296, 296, 362, 362, 364], "ζ = 1/2": [54, 54, 54, 108, 108, 108, 129, 129, 172, 172, 172, 190, 269, 269, 269, 276, 276, 286, 299, 299, 299, 364, 364, 364]}}, "density_of_states": {"bin_width_cm-1": 20, "percent_of_modes": [0, 1, 5, 6, 10, 2, 2, 9, 14, 1, 0, 0, 0, 21, 15, 1, 0, 8, 5]}, "mean_frequency_cm-1": 208, "mean_frequency_by_element_cm-1": {"Cu": 141, "Fe": 230, "S": 254}, "debye_temperature_of_the_mean_frequency_K": 400, "widest_gap_cm-1": 69, "branch_groups": [{"branches": 6, "range_cm-1": [0, 108], "kinetic_energy_percent": {"Cu": 68, "S": 25}}, {"branches": 6, "range_cm-1": [129, 190], "kinetic_energy_percent": {"Cu": 58, "Fe": 23, "S": 20}}, {"branches": 9, "range_cm-1": [259, 322], "kinetic_energy_percent": {"S": 85, "Cu": 15}}, {"branches": 3, "range_cm-1": [353, 364], "kinetic_energy_percent": {"S": 57, "Fe": 39}}], "zero_point_energy_meV_per_atom": 38.8, "vibrational_free_energy_meV_per_atom": {"50 K": 38, "100 K": 35, "200 K": 19, "298 K": -7, "600 K": -129, "1000 K": -350}, "vibrational_entropy_J_per_K_mol_atoms": {"50 K": 3.2, "100 K": 9.5, "200 K": 21.2, "298 K": 29.8, "600 K": 46.4, "1000 K": 58.9}, "isochoric_heat_capacity_J_per_K_mol_atoms": {"50 K": 5.8, "100 K": 13.0, "200 K": 20.3, "298 K": 22.6, "600 K": 24.3, "1000 K": 24.7}, "isochoric_specific_heat_at_298_K_J_per_g_K": 0.482, "mean_on_site_force_constant_N_per_m": {"Cu": 94, "Fe": 213, "S": 135}, "rms_displacement_along_one_axis_at_298_K_Å": {"Cu": 0.118, "Fe": 0.09, "S": 0.104}, "rms_displacement_along_one_axis_at_0_K_Å": {"Cu": 0.05, "Fe": 0.043, "S": 0.052}}, "ground_state": {"method": "r²SCAN", "program": "dft", "energy_above_hull_meV_per_atom": 49, "magnetic_order": "ferromagnetic"}, "notes_on_the_results": {"notes": ["The zone's boundary is listed only where a wave doubles the cell. The softest mode there has 73% of its kinetic energy on Cu and 27% on S. Cu moves furthest.", "The forces are those of its calculated ferromagnetic order at 0 K.", "The remaining notes are on the crystal's structure and ground state.", "Another structure of this formula, one from the Materials Project in space group I-42m, lies 44 meV per atom below the crystal.", "The Fe ions lie on a symmetry axis and, by a rough count from the net moment, may have their d level partly filled. Uniform strains that split it led to no clearly lower state, but no run started from a Jahn–Teller distortion that alternates from ion to ion. So r²SCAN could have missed a gap that needs such a distortion, or an order of the orbitals or charges."]}, "run_times": {"this_property": ["r²SCAN single point (8 atoms, 864 k-points, spin-polarised): 43 s on 4 vCPUs (Intel Xeon).", "r²SCAN single point, 15 runs (spin-polarised): from 37 s (8 atoms, 864 k-points) to 3.0 min (16 atoms, 432 k-points) on 16 vCPUs, summing to 28 min.", "phonopy, phonon spectrum and thermal properties from given force constants (8 atoms): 1 s on 4 vCPUs (AMD EPYC).", "phonopy, phonon density of states from given force constants (8 atoms): 1 s on 4 vCPUs (AMD EPYC).", "phonopy, phonon dispersion from given force constants (8 atoms): 1 s on 4 vCPUs (AMD EPYC).", "Together these used 7.6 vCPU-hours."]}}